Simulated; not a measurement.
{"formula": "MoMn2", "space_group": "Fd-3m", "property": "altermagnetism and spin splitting", "method": {"name": "r²SCAN", "program": "dft", "known_error": "Its classing of a given order agreed with a second analysis for all 137 antiferromagnets in our tests, so it is as sure as the calculated order and structure."}, "notes": ["The remaining notes are on the crystal's structure and ground state.", "r²SCAN can give a metal moments that are too large, or that the real one lacks, and can choose the wrong order."], "caution": "The crystal's structure or ground state is in some doubt; see the notes after the results.", "values": {"is_altermagnet": false, "largest_spin_moment_within_a_sphere_μB": 2.92, "best_other_order_less_best_altermagnet_meV_per_magnetic_atom": -24}, "structure": {"origin_choice": 2, "cell": {"a": 6.901}, "sites": [["Mo", "8a", 0.125, 0.125, 0.125], ["Mn", "16d", 0.5, 0.5, 0.5]], "relaxed_in": "r²SCAN", "starting_structure": "a calculated one from the Open Quantum Materials Database"}, "ground_state": {"method": "r²SCAN", "program": "dft", "energy_above_hull_meV_per_atom": 128, "magnetic_order": "antiferromagnetic"}, "notes_on_the_results": {"notes": ["In the calculated order, spins are opposed in 2/3 of the Mn–Mn pairs at 2.44 Å. The real crystal's pattern can be another.", "It isn't an altermagnet, since a translation takes one spin's atoms to the other's, which makes the two spins' bands the same at every k-point. Of the orders that were searched, the best altermagnet lies 24 meV per Mn higher. That compares the best order of each sort on the structure and k-points of the search's rougher runs, and so leaves out what each gains by relaxing.", "The remaining notes are on the crystal's structure and ground state.", "Another structure of this formula, one built by analogy with a form of MoFe₂, in space group P6_3/mmc, lies 29 meV per atom below the crystal.", "In its magnetic order, a distortion strains the crystal by up to 0.5% and shifts atoms by up to 0.06 Å, which is averaged out in the structure that is given."]}}